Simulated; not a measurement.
{"formula": "FrGaGe", "space_group": "P-6m2", "property": "optical response and colour of a metal", "method": {"name": "r²SCAN", "program": "dft", "known_error": "In our tests on 21 metals, its reflectance near 633 nm missed the measured one by 4 percentage points in the median, but by 19 to 28 in copper, TiN and AuAl₂, and in an earlier test by 38 in VN."}, "notes": ["The spectrum is that of independent particles, without local fields or spin–orbit coupling. The free electrons' damping isn't calculated, but taken as 0.1 eV. The transitions between bands are smeared by 0.1 eV, and their lifetimes, which would smooth peaks and dips, are left out.", "A reflectance is a flat surface's at normal incidence, and the colour is that of its mirror reflection in daylight. They and ε are means over polarisations. The film is free-standing and has that mean ε, and the sunlight is AM1.5G. The sphere is far smaller than the wavelength, and a value for a range is a mean over photon energy. The dip is the lowest clear local minimum from 390 to 750 nm, and its place is only rough.", "The remaining notes are on the crystal's structure and ground state.", "Rough estimates, from structures that learned potentials relaxed, put some other structures of this formula higher, and DFT didn't calculate them.", "Nearly all the compounds of Fr from which the hull is built are copies of like elements' compounds, so a missing competing phase is likelier than usual."], "caution": "Some of these results are doubtful; see the notes after them.", "values": {"unscreened_plasma_energy_of_free_electrons_eV": null, "polarisation_of_plasmon_and_onset": "none, as they are those of the mean ε", "lowest_plasmon_eV": null, "interband_onset_eV": null, "reflectance_percent": {"450 nm": 36, "550 nm": 29, "633 nm": 29, "650 nm": 29}, "permittivity_at_633_nm": {"ε1": 6.3, "ε2": 6.4}, "dip_in_reflectance": {"wavelength_nm": 600, "reflectance_percent": 29}, "interband_ε2": {"0.5 eV": 9.0, "0.75 eV": 20, "1 eV": 21, "1.25 eV": 12, "1.5 eV": 8.8, "2 eV": 6.3, "3 eV": 11, "5 eV": 4.2}, "colour_CIELAB": {"L*": 62, "a*": 1, "b*": -8, "C*": 8}, "sunlight_absorbed_by_an_opaque_piece_percent": 63, "daylight_through_a_10_nm_film_percent": 49, "width_of_hyperbolic_range_eV": 0.0, "absorption_of_a_small_sphere_in_water_um2_per_um3": {"400 to 700 nm": 10, "700 to 1350 nm": 6.6}, "mean_interband_ε2_from_800_to_2500_nm": 15}, "structure": {"cell": {"a": 4.272, "c": 6.352}, "sites": [["Fr", "1a", 0, 0, 0], ["Ga", "1d", "1/3", "2/3", 0.5], ["Ge", "1f", "2/3", "1/3", 0.5]], "relaxed_in": "r²SCAN", "starting_structure": "a guess, made by putting other elements into another crystal's structure, with its cell estimated from like compounds, by learned potentials and a fit to DFT's volumes"}, "ground_state": {"method": "r²SCAN", "program": "dft", "energy_above_hull_meV_per_atom": 0, "magnetic_order": "none"}, "notes_on_the_results": {"notes": ["In this method it is a semimetal, whose few free carriers depend on how the Fermi level is smeared. Their plasma energy comes out under 0.1 eV, which is too rough to count as a value, and the plasmon gets none either.", "Up to 8 eV, the mean ε₂ of the transitions between bands has local peaks of 25 at 0.9 eV, 16 at 3.2 eV, 9.2 at 4.2 eV and 4.9 at 6.8 eV. It is already over 1 at 0.3 eV, the lowest energy that is looked at, so no onset is given.", "At 633 nm, depending on the polarisation, it reflects 32% across c and 23% along c, a contrast of 9 points.", "Between 0.5 and 5 eV, a small sphere of it in water absorbs with its most prominent peak at 1.91 eV, where its cross-section for each volume is 9.2 μm² per μm³ and ε is 5.6 + 8.2i for the polarisation that absorbs most. By 5 eV that cross-section has risen further, to 100. The sphere's plasmon needs ε₁ near −3.5 and a small ε₂.", "From 3.26 eV to 6.79 eV, ε₁ is negative for one polarisation and positive for another, and that is the widest of several such stretches. But to count as hyperbolic it has to be larger in size than ε₂ in both, and no such range is 0.05 eV wide. Within that stretch it comes nearest at 6.12 eV, where ε is −1.5 + 2.1i across c and 3.4 + 4.9i along c.", "The remaining notes are on the crystal's structure and ground state.", "The ground state's bands, in r²SCAN, touch or overlap only slightly, and that functional can close a real gap."]}, "run_times": {"this_property": ["r²SCAN single point with independent-particle optics (3 atoms, 384 k-points, 28 empty bands, k·p interpolation between the k-points): 9.3 min on 4 vCPUs (Intel Xeon)."]}}